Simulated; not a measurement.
{"formula": "Y3ONTe2", "space_group": "Pnma", "property": "electric field gradients and quadrupole couplings", "method": {"name": "r²SCAN", "program": "dft", "known_error": "In our tests on 74 crystals, 83 quadrupole couplings of various elements lay typically 10% from the measured ones, and within 25% four times in five, though small ones can be far off."}, "notes": ["The gradients are for atoms at rest. Vzz is the tensor's principal value of largest size. A coupling is the size of eQVzz/h, for the isotope's tabulated quadrupole moment Q (Stone, IAEA, INDC(NDS)-0833, 2021). A site's number counts its element's sites in the structure's order.", "Spin–orbit coupling is left out, which can move the gradients at and beside Te. In our tests it moved some heavy elements' by next to nothing, and Bi's in Bi₂Se₃ by over half.", "The remaining notes are on the crystal's structure and ground state.", "The gap in r²SCAN is typically 20 to 30% too narrow, by our tests."], "caution": "Some of these results are doubtful; see the notes after them.", "structure": {"cell": {"a": 13.313, "b": 4.056, "c": 12.116}, "sites": [["Y", "4c", 0.0199, 0.25, 0.1193], ["Y", "4c", 0.1881, 0.25, 0.853], ["Y", "4c", 0.395, 0.25, 0.1164], ["O", "4c", 0.04, 0.25, 0.9336], ["N", "4c", 0.3688, 0.25, 0.2902], ["Te", "4c", 0.2718, 0.25, 0.5724], ["Te", "4c", 0.4328, 0.25, 0.8491]], "relaxed_in": "r²SCAN", "starting_structure": "a guess, made by putting other elements into another crystal's structure, and relaxing or resizing it with learned potentials"}, "values": {"sites": {"Y1": {"Vzz_1e21_V_per_m2": 10.0, "asymmetry": 0.33}, "Y2": {"Vzz_1e21_V_per_m2": 10.7, "asymmetry": 0.85}, "Y3": {"Vzz_1e21_V_per_m2": -9.98, "asymmetry": 0.27}, "O": {"Vzz_1e21_V_per_m2": -0.64, "asymmetry": 0.98, "isotope": "17O", "quadrupole_coupling_size_MHz": 0.393, "highest_NQR_line_MHz": 0.104}, "N": {"Vzz_1e21_V_per_m2": -1.44, "asymmetry": 0.22, "Vzz_axis": "along c (towards a neighbouring Y)", "isotope": "14N", "quadrupole_coupling_size_MHz": 0.712, "highest_NQR_line_MHz": 0.574}, "Te1": {"Vzz_1e21_V_per_m2": 5.25, "asymmetry": 0.33}, "Te2": {"Vzz_1e21_V_per_m2": -5.12, "asymmetry": 0.93}}}, "ground_state": {"method": "r²SCAN", "program": "dft", "energy_above_hull_meV_per_atom": 0, "magnetic_order": "none"}, "notes_on_the_results": {"notes": ["By Löwdin's projections, N's p orbital along the axis of Vzz holds 1.44 electrons, and the two across it 1.41 each on average. These counts move charge from anions to cations, so they compare only between sites with like neighbours, and to about 0.03 electron. In our tests an imbalance of under 0.2 electron followed the gradient poorly.", "Where the asymmetry is near 1, Vzz's sign and axis say little."]}, "run_times": {"this_property": ["r²SCAN single point with electric field gradients (28 atoms, 81 k-points): 15 s on 16 vCPUs (AMD EPYC).", "r²SCAN single point (28 atoms, 81 k-points): 27 s on 16 vCPUs (AMD EPYC).", "Together these used 11 vCPU-minutes."]}}